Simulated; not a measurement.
{"title": "The residual resistivity of Ir (fcc) with Rh on sites of Ir, 25.0 for each 100 of all its sites", "composition, at.%": {"Ir": 75.0, "Rh": 25.0}, "the perfect crystal": "Ir (fcc), Fm-3m (225)", "series": ["The residual resistivity of Ir (fcc) with Rh on sites of Ir", "The residual resistivity of Ir (fcc) with defects, about 25 for each 100 of all the crystal's sites", "The residual resistivity of metals with Rh on sites of the host, about 25 for each 100 of all the crystal's sites"], "method": "The Kubo–Greenwood formula, summed by our own script on the levels and velocities of plane-wave PAW DFT in VASP 6.6.1, in r²SCAN, PBEsol and LDA, all on structures that PBEsol relaxed at 400 eV on 2×2×2 k-points. Each method has one self-consistent run on each cell, on 8 other inequivalent k-points, at 400 eV, with a Gaussian smearing of 0.1 eV and the PBE PAW datasets Rh and Ir. The runs have no spin, and no moments were tried. A periodic cell conducts perfectly by itself, so each one's conductivity, as a mean over directions, was summed with an added scattering rate η of 0.1 to 0.5 eV (a Lorentzian's half width), and fitted to 1/(ρ + aη) + cη. The result is the cells' mean ρ, and the extrapolation is our own. The atoms are at rest, so it leaves out phonons, as well as grain boundaries, surfaces, spin–orbit coupling and localisation beyond the cell.", "structures found by": "Three supercells of different shapes each had 208 Ir sites. In each, 52 random Ir atoms were replaced by Rh. Each cell was shaken and relaxed on the learned potential PET-MAD, and PBEsol then relaxed its atoms and its cell. The disorder is frozen in, and wasn't annealed. We didn't calculate whether the crystal would hold so much, or would hold it in this form, so a real film may instead have other defects, clusters or a second phase.", "our tests": "We compared about 680 of our results with about 3 defects for each 100 sites, in PBEsol, with the dilute limit by another method and program, which they needn't match exactly. In hosts with ample carriers, about 530 defects with no spin gave a median of 0.99 times that limit, with four fifths between 0.78 and 1.22 times, and all between 0.3 and 2.5. Another 70 weak scatterers, whose limit is under 5 µΩ·cm, gave 0.8 to 2.3 times, and 34 that were run with spin 0.2 to 1.9. In semimetals and other hosts with few carriers, 46 gave 0.1 to 3.3 times. That leaves out the cases that we call unresolved and ten whose guests lay in another place, and no larger amount was compared. The functionals share these errors, so their spread is no bound on them.", "lab check": "This method narrowly passed its lab check on crystals. r²SCAN (or PBEsol, for three with moments) was off by a factor of 1.32 on average, where our limit for passing is 1.35, against the measured residual resistivities of 21 crystals with 2 to 26% of vacancies or solutes. It gave 0.6 to 1.3 times the measured value, but 3.5 times for one nitride whose perfect crystal is unstable. It put in the right order all ten pairs that differ only in amount, and whose measured values differ by over 20%. None had interstitials or exchanged atoms, and none was of NiAl, TiN, Ru, Mo, Rh or Ir.", "doubts": ["Spin–orbit coupling, which these values lack, raised the resistivity of a lone defect of their sort by 60% in our other runs."], "results": {"r²SCAN": {"the residual resistivity, in µΩ·cm": 3.3, "the same from each cell alone, µΩ·cm": [3.3, 3.4, 3.2], "the same from η of 0.2 to 0.6 eV, µΩ·cm": 3.9, "the same for the perfect crystal, which should give zero, µΩ·cm": 0.1, "states at the Fermi level, per eV and atom": 0.88, "the perfect crystal's states there": 0.81}, "PBEsol": {"the residual resistivity, in µΩ·cm": 3.1, "the same from each cell alone, µΩ·cm": [3.1, 3.2, 3.0], "the same from η of 0.2 to 0.6 eV, µΩ·cm": 3.6, "the same for the perfect crystal, which should give zero, µΩ·cm": 0.1, "states at the Fermi level, per eV and atom": 0.92, "the perfect crystal's states there": 0.84}, "LDA": {"the residual resistivity, in µΩ·cm": 3.1, "the same from each cell alone, µΩ·cm": [3.1, 3.2, 2.9], "the same from η of 0.2 to 0.6 eV, µΩ·cm": 3.6, "the same for the perfect crystal, which should give zero, µΩ·cm": 0.1, "states at the Fermi level, per eV and atom": 0.92, "the perfect crystal's states there": 0.84}}, "the methods' range, as % of their mean": 6, "the resistivity over the number of defects for each 100 of all the sites, µΩ·cm": {"r²SCAN": 0.13, "PBEsol": 0.12, "LDA": 0.12}, "each element's rough share of the states at the Fermi level within the atoms' spheres, in r²SCAN, %": {"Ir": 71, "Rh": 29}, "the relaxed cells, in PBEsol": {"density, g/cm³": 20.3, "the perfect crystal's density, g/cm³": 22.6, "swelling over the perfect crystal with as many sites, % by volume (unsure by 0.5 points or more)": -1.2, "the largest principal strain of any cell against the perfect crystal, at equal volumes, % (unsure by up to 2 points)": 0.0, "rms move of the atoms from their sites, Å": 0.01, "shortest and typical distance from an atom of the first element to the nearest of the second, Å": {"Rh–Rh": [2.68, 2.7], "Rh–Ir": [2.67, 2.69], "Ir–Ir": [2.68, 2.69]}}, "the first cell": {"vectors, Å": [[3.825, -9.546, 9.547], [3.818, -7.642, -11.458], [13.366, 5.725, 0.005]], "atoms, Å": [["Rh", 17.19, -7.65, -5.73], ["Rh", 19.1, -7.64, -3.82], ["Rh", 11.45, -7.64, -7.64], ["Rh", 11.46, -9.54, -5.72], ["Rh", 11.46, -13.36, -1.92], ["Rh", 15.28, -9.55, -1.91], ["Rh", 17.19, -7.63, -1.91], ["Rh", 17.19, -9.54, 0.01], ["Rh", 7.64, -5.73, -9.54], ["Rh", 11.45, -5.74, -5.72], ["Rh", 9.55, -9.55, -3.81], ["Rh", 13.37, -5.73, -3.81], ["Rh", 9.55, -11.46, -1.91], ["Rh", 17.2, -3.83, -1.91], ["Rh", 7.65, -5.73, -5.72], ["Rh", 7.65, -7.64, -3.82], ["Rh", 11.46, -3.82, -3.81], ["Rh", 7.63, -9.54, -1.92], ["Rh", 11.46, -5.73, -1.91], ["Rh", 15.28, -1.91, -1.91], ["Rh", 7.64, -11.45, 0.0], ["Rh", 9.55, -9.55, 0.0], ["Rh", 13.37, -5.74, -0.01], ["Rh", 15.27, -3.82, 0.0], ["Rh", 9.55, -11.46, 1.91], ["Rh", 15.28, -5.73, 1.91], ["Rh", 17.19, -5.73, 3.82], ["Rh", 7.64, -1.92, -5.73], ["Rh", 5.72, -5.73, -3.82], ["Rh", 5.73, -7.64, -1.91], ["Rh", 7.65, -5.73, -1.91], ["Rh", 11.46, -1.92, -1.91], ["Rh", 7.64, -7.64, 0.0], ["Rh", 11.47, -3.82, -0.01], ["Rh", 15.28, -0.01, 0.0], ["Rh", 5.73, -11.45, 1.9], ["Rh", 11.46, -5.73, 1.9], ["Rh", 13.37, -3.81, 1.92], ["Rh", 17.19, -3.83, 5.72], ["Rh", 3.82, -3.82, -3.82], ["Rh", 5.73, -3.83, -1.91], ["Rh", 9.55, -0.01, -1.9], ["Rh", 11.46, 1.9, -1.91], ["Rh", 13.37, -0.01, 1.91], ["Rh", 7.64, -7.64, 3.81], ["Rh", 13.37, -1.91, 3.82], ["Rh", 3.82, -3.83, -0.01], ["Rh", 5.73, -1.91, 0.0], ["Rh", 7.64, -0.01, 0.0], ["Rh", 9.56, -0.01, 1.91], ["Rh", 3.82, -7.64, 3.81], ["Rh", 5.73, -7.64, 5.73], ["Ir", 17.18, -3.83, -9.54], ["Ir", 17.19, -5.75, -7.63], ["Ir", 15.28, -11.46, -3.81], ["Ir", 17.19, -9.55, -3.82], ["Ir", 15.27, -13.38, -1.91], ["Ir", 17.19, -11.45, -1.91], ["Ir", 19.1, -9.55, -1.91], ["Ir", 11.45, -5.73, -9.54], ["Ir", 13.37, -3.83, -9.55], ["Ir", 15.28, -1.91, -9.54], ["Ir", 9.55, -9.56, -7.64], ["Ir", 13.37, -5.74, -7.63], ["Ir", 15.28, -3.83, -7.63], ["Ir", 9.55, -11.46, -5.72], ["Ir", 13.38, -7.64, -5.73], ["Ir", 15.27, -5.74, -5.72], ["Ir", 17.19, -3.84, -5.71], ["Ir", 9.54, -13.36, -3.82], ["Ir", 11.46, -11.46, -3.82], ["Ir", 13.36, -9.54, -3.81], ["Ir", 15.28, -7.64, -3.82], ["Ir", 17.18, -5.73, -3.81], ["Ir", 9.55, -15.27, -1.91], ["Ir", 13.36, -11.46, -1.9], ["Ir", 15.28, -11.47, 0.0], ["Ir", 19.1, -7.64, 0.0], ["Ir", 5.73, -7.64, -9.55], ["Ir", 9.55, -3.82, -9.54], ["Ir", 5.73, -9.55, -7.64], ["Ir", 7.64, -7.64, -7.63], ["Ir", 9.55, -5.74, -7.63], ["Ir", 11.45, -3.83, -7.63], ["Ir", 13.37, -1.91, -7.63], ["Ir", 15.27, 0.0, -7.63], ["Ir", 5.74, -11.46, -5.72], ["Ir", 7.64, -9.54, -5.72], ["Ir", 9.55, -7.64, -5.72], ["Ir", 13.37, -3.82, -5.73], ["Ir", 15.28, -1.91, -5.71], ["Ir", 7.64, -11.45, -3.81], ["Ir", 11.45, -7.63, -3.82], ["Ir", 15.27, -3.83, -3.8], ["Ir", 7.64, -13.36, -1.91], ["Ir", 11.46, -9.54, -1.91], ["Ir", 13.38, -7.64, -1.91], ["Ir", 15.27, -5.73, -1.89], ["Ir", 7.64, -15.27, 0.0], ["Ir", 9.55, -13.36, 0.0], ["Ir", 11.46, -11.47, 0.01], ["Ir", 13.37, -9.54, 0.0], ["Ir", 15.28, -7.63, 0.01], ["Ir", 17.19, -5.74, 0.01], ["Ir", 13.37, -11.46, 1.91], ["Ir", 15.28, -9.54, 1.91], ["Ir", 17.19, -7.64, 1.91], ["Ir", 3.82, -7.64, -7.63], ["Ir", 5.73, -5.72, -7.63], ["Ir", 7.64, -3.83, -7.64], ["Ir", 5.73, -7.64, -5.72], ["Ir", 9.54, -3.83, -5.72], ["Ir", 11.45, -1.93, -5.72], ["Ir", 13.36, 0.0, -5.72], ["Ir", 5.74, -9.55, -3.81], ["Ir", 9.55, -5.74, -3.81], ["Ir", 13.37, -1.93, -3.81], ["Ir", 15.28, -0.01, -3.81], ["Ir", 5.74, -11.45, -1.9], ["Ir", 9.55, -7.64, -1.9], ["Ir", 13.38, -3.82, -1.89], ["Ir", 11.45, -7.64, 0.0], ["Ir", 7.64, -13.37, 1.91], ["Ir", 11.46, -9.54, 1.9], ["Ir", 13.37, -7.63, 1.91], ["Ir", 17.18, -3.82, 1.9], ["Ir", 13.37, -9.54, 3.82], ["Ir", 15.28, -7.64, 3.83], ["Ir", 3.82, -5.73, -5.73], ["Ir", 5.73, -3.82, -5.72], ["Ir", 3.83, -7.63, -3.82], ["Ir", 7.64, -3.83, -3.81], ["Ir", 9.54, -1.92, -3.82], ["Ir", 11.46, -0.01, -3.82], ["Ir", 13.37, 1.91, -3.81], ["Ir", 9.54, -3.82, -1.91], ["Ir", 13.36, -0.01, -1.9], ["Ir", 5.73, -9.55, 0.0], ["Ir", 9.55, -5.74, -0.01], ["Ir", 13.37, -1.92, 0.01], ["Ir", 7.64, -9.54, 1.91], ["Ir", 9.55, -7.65, 1.91], ["Ir", 15.28, -1.93, 1.9], ["Ir", 7.64, -11.45, 3.81], ["Ir", 9.55, -9.55, 3.81], ["Ir", 11.46, -7.64, 3.81], ["Ir", 13.37, -5.72, 3.82], ["Ir", 15.28, -3.82, 3.81], ["Ir", 13.37, -7.63, 5.73], ["Ir", 15.28, -5.73, 5.72], ["Ir", 1.91, -3.82, -5.72], ["Ir", 5.72, -1.92, -3.82], ["Ir", 7.64, 0.0, -3.82], ["Ir", 3.83, -5.74, -1.91], ["Ir", 7.64, -1.92, -1.92], ["Ir", 13.37, 3.81, -1.91], ["Ir", 3.83, -7.64, 0.01], ["Ir", 5.72, -5.73, -0.01], ["Ir", 7.64, -3.82, 0.0], ["Ir", 9.55, -1.91, 0.0], ["Ir", 11.46, -0.01, 0.0], ["Ir", 13.37, 1.91, 0.0], ["Ir", 5.73, -7.65, 1.9], ["Ir", 7.65, -5.73, 1.9], ["Ir", 9.55, -3.81, 1.9], ["Ir", 11.46, -1.92, 1.9], ["Ir", 5.74, -9.55, 3.81], ["Ir", 9.55, -5.73, 3.81], ["Ir", 11.46, -3.82, 3.81], ["Ir", 15.28, -0.01, 3.82], ["Ir", 5.74, -11.46, 5.72], ["Ir", 7.64, -9.55, 5.73], ["Ir", 9.54, -7.65, 5.73], ["Ir", 11.46, -5.73, 5.73], ["Ir", 13.37, -3.81, 5.73], ["Ir", 15.29, -1.92, 5.73], ["Ir", 11.46, -7.64, 7.64], ["Ir", 13.38, -5.73, 7.64], ["Ir", 15.28, -3.82, 7.64], ["Ir", 1.91, -3.83, -1.91], ["Ir", 3.82, -1.91, -1.91], ["Ir", 5.74, -0.01, -1.91], ["Ir", 9.54, 1.9, 0.0], ["Ir", 11.46, 3.81, 0.0], ["Ir", 3.81, -5.73, 1.91], ["Ir", 5.73, -3.82, 1.9], ["Ir", 7.64, -1.91, 1.91], ["Ir", 11.46, 1.9, 1.9], ["Ir", 5.73, -5.72, 3.82], ["Ir", 7.64, -3.82, 3.81], ["Ir", 9.55, -1.91, 3.82], ["Ir", 11.45, -0.01, 3.82], ["Ir", 7.64, -5.72, 5.73], ["Ir", 9.54, -3.82, 5.73], ["Ir", 11.45, -1.91, 5.74], ["Ir", 5.73, -9.55, 7.64], ["Ir", 7.64, -7.64, 7.64], ["Ir", 9.55, -5.73, 7.64], ["Ir", 1.92, -1.92, 0.0], ["Ir", 3.83, 0.0, 0.0], ["Ir", 5.73, 1.9, 0.0], ["Ir", 1.91, -3.82, 1.9], ["Ir", 3.82, -1.9, 1.91], ["Ir", 5.73, -0.01, 1.91], ["Ir", 3.82, -3.82, 3.81], ["Ir", 3.82, -5.73, 5.74], ["Ir", 3.82, -7.64, 7.63], ["Ir", 3.83, -9.55, 9.54]]}, "run_times": ["relaxations with the learned potential PET-MAD, and not DFT, 4 runs (208 atoms): 18 to 32 s each on 4 vCPUs (AMD EPYC, Intel Xeon).", "PBEsol relaxation, in VASP, 4 runs (208 atoms): 1,807 to 2,817 s each on 32 vCPUs (AMD EPYC).", "r²SCAN single point with optical matrix elements, in VASP, 6 runs (208 atoms): 3,081 to 8,846 s each on 32 vCPUs (AMD EPYC, Intel Xeon).", "PBEsol single point with optical matrix elements, in VASP, 6 runs (208 atoms): 2,370 to 5,840 s each on 32 vCPUs (AMD EPYC).", "LDA single point with optical matrix elements, in VASP, 6 runs (208 atoms): 1,721 to 9,085 s each on 32 vCPUs (AMD EPYC, Intel Xeon)."]}